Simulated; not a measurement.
{"formula": "Mg3HgSe4", "space_group": "P-43m", "property": "point defect", "of": {"defect": "interstitial Se"}, "method": {"name": "HSE06 supercell at one k-point, with the atoms held where r²SCAN+rVV10 left them after a search in PBEsol, and corrected for its size", "program": "VASP 6.6.1, with our DFT code for the band gap and the permittivities, and pydefect 0.10.1 for the correction"}, "notes": ["Charges from +4 to −2 were calculated, in a supercell of 48 atoms whose images lie 10.4 Å apart. There, at one mean-value k-point, away from Γ, VASP relaxed 23 defect structures with PBEsol, and then, with r²SCAN+rVV10, the best at each charge that the defect held. A relaxation stops, often at its first step in the second functional, once it is predicted to gain under 4 meV more in the first or 8 meV in the second, and that gain is counted. One that runs out of steps may have up to 50 meV left. The size correction (after Kumagai and Oba) uses a static permittivity of 9.2.", "Only its likeliest places were calculated, so a lower one may have been missed. Only the nearest neighbours are listed, so longer bonds may be left out.", "The remaining notes are on the crystal's structure and ground state.", "The gap in r²SCAN+rVV10 is typically 20 to 30% too narrow, by our tests.", "With spin–orbit coupling a gap in r²SCAN+rVV10 is usually too narrow, so it needn't be nearer the real one than the gap without."], "caution": "Some of these results are doubtful; see the notes after them.", "values": {"host_band_gap_eV": 2.33, "stable_charges": [2, 0], "further_charges_may_be_stable": true, "transition_levels": [{"charges": "+2/0", "above_valence_band_eV": 0.47, "below_conduction_band_eV": 1.86}]}, "structure": {"cell": {"a": 5.979}, "sites": [["Mg", "3c", 0, 0.5, 0.5], ["Hg", "1a", 0, 0, 0], ["Se", "4e", 0.2575, 0.2575, 0.2575]], "relaxed_in": "r²SCAN+rVV10", "starting_structure": "a calculated one, made by putting other elements into a structure from the Materials Project or the Crystallography Open Database and relaxing it with the learned potential PET-OMat"}, "ground_state": {"method": "r²SCAN+rVV10", "program": "our DFT code", "energy_above_hull_meV_per_atom": 31, "magnetic_order": "none"}, "notes_on_the_results": {"notes": ["VASP then ran HSE06 on four of the defect's structures and on the perfect cell, with the atoms held. Those are the states that were stable in r²SCAN or might become so, and the hybrid hasn't tested any other charge. The valence-band top is the perfect cell's highest level, moved by r²SCAN's step from its k-point to the true top, and the gap of 2.3 eV is HSE06's by our DFT code. These values leave out spin–orbit coupling, which narrows the ground state's gap by 0.12 eV.", "As the Fermi level rises through the gap, the defect's charge goes from +2 to 0. (+2/0) lies 0.47 eV above the valence-band top and 1.86 eV below the conduction-band bottom. It takes more than one electron at once, but there the charge +1 lies 0.00 eV higher, so near that a negative U isn't shown. No negative state was found to be stable in the gap.", "Counting from the valence-band top, the study from r²SCAN+rVV10's energies, in the same gap, has (+2/+1) at 0.39 eV; (+1/0) at 0.53 eV.", "At a charge of 0, it has 1 Se at 2.41 Å and 3 Mg at 2.50 to 2.71 Å, and one Se atom has moved 1.3 Å away from it. At a charge of +2, it has 3 Se at 2.55 to 2.60 Å and 3 Mg at 2.79 to 2.82 Å.", "Another form of this crystal is 1 meV per atom lower, so this one may be unstable to a distortion that this supercell can't hold."], "on_the_method": {"known_error": "This sort of defect wasn't checked systematically, but donors' levels deeper than 0.1 eV were 0.3 eV from measured ones on average, and anion vacancies' 0.5 eV."}}, "run_times": {"this_property": ["Our DFT code, r²SCAN single point, 2 runs (8 atoms): 7 s (54 k-points) and 8 s (256 k-points) on 4 vCPUs.", "Our DFT code, r²SCAN single point with band energies, 2 runs (8 atoms, 54 k-points): 6 s (bands at 2 k-points) and 9 s (bands at 19 k-points) on 4 vCPUs.", "Our DFT code, HSE06 single point (8 atoms, 54 k-points): 16 s on 16 vCPUs (AMD EPYC).", "Our DFT code, r²SCAN single point with band energies (8 atoms, 5×5×5 k-mesh, bands at 4 k-points): 8 s on 4 vCPUs (Intel Xeon 6975P-C).", "Our DFT code, r²SCAN DFPT Γ-point phonons, permittivity and Born charges with their ground state (8 atoms, 5×5×5 k-mesh, further k-points of its own for the field's response): 93 s on 4 vCPUs (Intel Xeon 6975P-C).", "pydefect, finite-size charge corrections, 27 runs: 2 to 3 s each on 4 vCPUs (AMD EPYC), summing to 72 s.", "Its runs, timed or not, include those on the perfect crystal, and the semilocal search for the defect's structures."]}}